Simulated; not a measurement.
{"formula": "Rb2PbHf3O8", "space_group": "R3m", "property": "band gap", "method": {"name": "HSE06, without phonons or spin–orbit coupling, but for the values that name the coupling", "program": "dft", "known_error": "In our tests on 56 compounds of Tl, Pb or Bi, HSE06 without spin–orbit coupling missed the measured gap by 0.5 eV on average, and was usually too wide."}, "notes": ["HSE06's band edges were sought on its k-mesh, at points where the ground state's bands lie at or near their edges, and where its own levels pointed to a narrower gap. So a place that symmetry doesn't fix is usually taken from those bands, and is only rough.", "The change that spin–orbit coupling makes to the gap is from HSE06 made self-consistent with it.", "In our tests on 16 gaps under 4 eV, HSE06 with the coupling was 0.2 eV narrower than measured on average, and it can be 1 eV narrower in an ionic crystal.", "Coordinates of k are in the reciprocal axes of the conventional cell."], "structure": {"cell": {"a": 6.445, "c": 20.487}, "sites": [["Rb", "3a", 0, 0, 0], ["Rb", "3a", 0, 0, 0.3646], ["Pb", "3a", 0, 0, 0.6024], ["Hf", "9b", 0.1695, 0.8305, 0.8303], ["O", "3a", 0, 0, 0.2199], ["O", "3a", 0, 0, 0.7835], ["O", "9b", 0.1479, 0.8521, 0.1141], ["O", "9b", 0.1774, 0.8226, 0.5534]], "relaxed_in": "r²SCAN", "starting_structure": "a calculated one from the Alexandria database"}, "values": {"band_gap_eV": 4.92, "gap_type": "indirect, but nearly direct", "valence_top_at": "near k = (0, 0.23, 1.44)", "conduction_bottom_at": "zone-boundary point k = (0, 0, 1.5)", "least_direct_gap_eV": 4.95, "least_direct_gap_at": "zone-boundary point k = (0, 0, 1.5)", "band_gap_with_spin_orbit_eV": 4.7, "least_direct_gap_with_spin_orbit_eV": 4.72}, "ground_state": {"method": "r²SCAN", "program": "dft", "energy_above_hull_meV_per_atom": 62, "band_gap_eV": 4.2, "band_gap_with_spin_orbit_eV": 3.96, "magnetic_order": "none"}, "notes_on_the_results": {"notes": ["At their nearest, the two edges' k-points lie 0.26 Å⁻¹ apart."]}, "run_times": {"this_property": ["HSE06 single point with band energies, 2 runs (14 atoms): 32 s (16 k-points, bands at 4 k-points) and 63 s (25 k-points, bands at 6 k-points) on 16 vCPUs (Intel Xeon).", "HSE06+SOC single point with band energies (14 atoms, 16 k-points, bands at 4 k-points): 6.0 min on 16 vCPUs (Intel Xeon).", "Together these used 2.0 vCPU-hours."]}}